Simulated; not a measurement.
{"formula": "YRhCuAu", "space_group": "Pmmm", "property": "orbital make-up of the electronic states", "method": {"name": "r²SCAN, with Löwdin's projections of the states", "program": "our DFT code", "known_error": "In our tests on 61 crystals, our DFT code and VASP agreed within 0.05 eV on a centre and 1 point on a share nine times in ten, but another choice of orbitals often changes a share by 10 to 60% of itself, and typically moves a centre by 0.1 eV, or by 0.3 for an early metal's d and 0.7 for a metal's p."}, "notes": ["Our DFT code projects the states on free atoms' orbitals, made orthogonal by Löwdin's method, and our own script averages over energy, so counts and shares are approximate.", "A shell's centre is the mean energy of the middle 80% of its filled states, over all its element's atoms, and its marks are the means around their 10% and 90% points. Its count includes its share of the bonds, so a formally empty shell has one too.", "Energies are from the Fermi level, and states are counted down to −12 eV, or −17 for Y 4d. A shell may have gaps between its marks, so its centre is a mean and needn't be a level. Weight in a distant band can pull a mark far out, and the centre too.", "Densities of states are of both spins, and are converged to about 5%, except beside narrow peaks and in dips. Those at the Fermi level are averaged over about 0.1 eV, so beside a steep edge they take in its tail.", "The d shell of Y is wide enough to take in part of the neighbours' states, so its weight in the filled states and at the Fermi level can be too high.", "These states are calculated without spin–orbit coupling, which would split Au 5d."], "caution": "Some of these results are doubtful; see the notes after them.", "values": {"filled_shells": {"Y 4d": {"electrons_per_atom": 2.2, "centre_eV": -3.49, "lower_mark_eV": -6.1, "upper_mark_eV": -1.2}, "Rh 4d": {"electrons_per_atom": 8.5, "centre_eV": -2.45, "lower_mark_eV": -4.5, "upper_mark_eV": -1.4}, "Cu 3d": {"electrons_per_atom": 9.7, "centre_eV": -3.19, "lower_mark_eV": -4.3, "upper_mark_eV": -2.3}, "Au 5d": {"electrons_per_atom": 9.6, "centre_eV": -5.49, "lower_mark_eV": -6.2, "upper_mark_eV": -3.5}}, "states_at_the_fermi_level_per_eV_per_atom": 0.11, "mean_states_per_eV_per_atom_in_ranges_from_the_fermi_level": {"−1.5 to 0 eV": 0.36, "−0.3 to 0 eV": 0.12, "0 to 0.3 eV": 0.12, "0 to 1.5 eV": 0.54}, "shares_at_the_fermi_level_percent": {"Y 4d": 21, "Rh 4d": 13, "Cu 3d": 7, "Au 5d": 4, "the rest": 54}, "states_at_the_fermi_level_per_eV_per_atom_of_its_element": {"Y 4d": 0.093, "Rh 4d": 0.058, "Cu 3d": 0.033, "Au 5d": 0.019}}, "structure": {"cell": {"a": 3.937, "b": 3.961, "c": 4.333}, "sites": [["Y", "1a", 0, 0, 0], ["Rh", "1f", 0.5, 0.5, 0], ["Cu", "1g", 0, 0.5, 0.5], ["Au", "1d", 0.5, 0, 0.5]], "relaxed_in": "r²SCAN", "starting_structure": "a calculated one from the Alexandria database"}, "ground_state": {"method": "r²SCAN", "program": "our DFT code", "energy_above_hull_meV_per_atom": 81, "magnetic_order": "none"}, "notes_on_the_results": {"notes": ["Within 1.5 eV of the Fermi level the density of states, per eV and atom and averaged over about 0.1 eV, is highest (0.93) at the lower end of that range. Within 1.5 eV of the Fermi level it is lowest (0.10) at +0.05 eV.", "The rest of the states lies in shells that aren't named, such as most elements' outer s, or in no orbital, as between the atoms. At the Fermi level it is so large that the named shells are a poor description. Most metals' empty p shells aren't projected on, so their neighbours' counts and shares take in part of that weight."]}, "run_times": {"this_property": ["Our DFT code, r²SCAN single point with density of states (4 atoms, 648 k-points, 4,335-point k-mesh for the density of states): 61 s on 4 vCPUs (Intel Xeon)."]}}